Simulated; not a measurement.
{"formula": "NdFe2Si2", "space_group": "I4/mmm", "property": "surface energy and work function", "of": {"face": "(0 0 1)", "termination": "half a plane of Nd, with Si at 1.24 Å beneath it as cut"}, "method": {"name": "r²SCAN on a slab", "program": "our DFT code", "known_error": "In our r²SCAN tests on four faces of Fe and Ni, work functions were 0.25 to 1.0 eV too low, and Fe's mean surface energy matched measurement; other magnets' are untested."}, "notes": ["The slab was started in the crystal's magnetic order, and no other was tried at the face.", "The surface stress is rough: in our test on one face of a metal, it went from 0.8 to 1.9 N/m with the mesh and the thickness.", "The moments are sizes, for each element's outermost atoms, however deep those lie. Each is within a sphere whose radius is about 0.4 of its atom's shortest bond, so a change in that bond at the face changes the value by that alone.", "The cut leaves half of one plane on each side, and a face that ends in a whole plane can have very different values.", "The cut breaks 25.5 Nd–Fe (3.29 Å), 25.5 Nd–Si (3.06 Å) and 6.4 Si–Si (2.48 Å) bonds per nm², for the two new faces together.", "The slab is bare and stoichiometric. A learned potential (PET-OMat) chose its cut and starting positions, from which r²SCAN relaxed it. A reconstruction may have been missed, and no other thickness was tried.", "The remaining notes are on the crystal's structure and ground state.", "Nd is calculated as trivalent, with its 4f electrons held in the core, so their moment and levels are left out. Its PAW file is pslibrary's, regenerated with an added f projector that was set by agreement with VASP.", "r²SCAN can give a metal moments that are too large, or that the real one lacks, and can choose the wrong order."], "structure": {"cell": {"a": 3.958, "c": 10.526}, "sites": [["Nd", "2a", 0, 0, 0], ["Fe", "4d", 0, 0.5, 0.25], ["Si", "4e", 0, 0, 0.3821]], "relaxed_in": "r²SCAN", "starting_structure": "a calculated one from the Materials Project", "slab": {"atoms": 30, "thickness_A": 15.8, "surface_cell": {"a": 5.6, "b": 5.6, "gamma": 90.0}}}, "values": {"surface_energy_J_per_m2": 1.86, "work_function_eV": 2.17, "tensile_surface_stress_averaged_over_directions_N_per_m": 1.9, "outer_atoms_move_out_from_slab_middle_A": {"Nd": -0.19}, "moment_within_spheres_of_topmost_atoms_μB": {"Fe": 2.64}, "their_moment_within_spheres_in_the_crystal_μB": {"Fe": 2.66}}, "ground_state": {"method": "r²SCAN", "program": "our DFT code", "energy_above_hull_meV_per_atom": 0, "magnetic_order_without_4f_moments": "ferromagnetic"}, "notes_on_the_results": {"notes": ["Another cut of this face gives 1.79 J/m², as the mean of its two sides."]}, "run_times": {"this_property": ["The learned potential PET-OMat, first guess at the structure, which DFT may not use (5 atoms): 12 s on 4 vCPUs (AMD EPYC).", "The learned potential PET-OMat, screening and relaxations of candidate slabs, 3 runs (at most 96 atoms): from 33 s (1 face) to 2.5 min (13 faces) on 16 vCPUs (AMD EPYC), summing to 4.0 min.", "Our DFT code, r²SCAN relaxation in a fixed cell, 5 runs (spin-polarised, cell with vacuum): from 34 s (15 atoms, 100 k-points, 5 steps) to 2.6 min (30 atoms, 40 k-points, 6 steps) on 16 vCPUs (AMD EPYC), summing to 7.2 min.", "Our DFT code, r²SCAN single point, 9 runs (spin-polarised): from 20 s (10 atoms, 1,300 k-points) to 2.6 min (30 atoms, 70 k-points, cell with vacuum) on 16 vCPUs (AMD EPYC), summing to 10 min.", "Our DFT code, r²SCAN single point (5 atoms, 2,450 k-points, spin-polarised): 1.9 min on 4 vCPUs (AMD EPYC).", "Together these used 5.9 vCPU-hours.", "These runs were for 5 cuts of its faces together."]}}